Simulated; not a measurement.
{"what": "the O 1s and In 3d XPS lines at a defect", "defect": "interstitial H", "place": "0.2 Å into the amorphous Al₂O₃ from interface 2, amorphous In₃GaZn₂O₈ over amorphous Al₂O₃", "stack": "amorphous Al₂O₃ on amorphous In₃GaZn₂O₈", "series": ["XPS lines: interstitial H in a stack of amorphous Al₂O₃ on amorphous In₃GaZn₂O₈, by its depth at interface 2, amorphous In₃GaZn₂O₈ over amorphous Al₂O₃"], "model": "The clean cell has 270 atoms and is 11.0 × 11.0 Å in the plane. It repeats 15 Å of amorphous In₃GaZn₂O₈ and 12 Å of amorphous Al₂O₃, with no vacuum. The periodic stack has 15 Å of amorphous In₃GaZn₂O₈ and 12 Å of amorphous Al₂O₃, with two abrupt interfaces and no hydrogen. Both glasses were melted and quenched together, with walls to keep their cations from mixing, on the learned potential NEP89, and then annealed on the learned potential PET-MAD, while a restraint kept the layers from polarising along the normal. This one was chosen from 8 that r²SCAN relaxed, by their energies, gaps, built-in fields and odd coordinations. It was quenched as InGaZnO₄, and In then replaced half of the Ga, evenly in depth and on the sites with more neighbours. r²SCAN aged it by keeping whichever of 882 local disturbances lowered it, and relaxed its atoms and its period at a fixed area. The glass rearranged on that replacement, with atoms moving by up to 2.1 Å, so a site may have other neighbours than in the InGaZnO₄ stack. It is one model of many possible local structures.", "method": "XPS binding energies by ΔSCF in VASP 6.6.1, with plane waves to 420 eV and PAW potentials, in the screened hybrid HSE06, the meta-GGA r²SCAN and the GGA PBEsol, each self-consistent. A binding energy is the total energy with one core electron taken from one atom, less the ground state's, with the atoms held. The valence electrons relax about the hole. The hole is spherical and has no spin, and the other core electrons are frozen, so there are no multiplets, spin–orbit splittings, satellites or widths. The structures were relaxed beforehand in our DFT code's HSE06. The runs have the one k-point (¼, ¼, ¼). The electron leaves the cell, and the hole's periodic images are removed by this study's own solution of Komsa and Pasquarello's model, with the layers' calculated optical permittivities. That leaves a lone hole at its nearest interface, with the thick layer on each side going on for ever, and with any layer of under 8.5 Å between them as it is. No layer has free carriers. The defect has the lowest form that a search found near its site, from starts that were built by rule or proposed by learned potentials. It's named as it was built, and its bonds show what it became. Only a few of the added and near atoms have a hole. Most near ones were picked for a bond to an added atom or for the largest change of their potential in our DFT code, so they aren't typical. Each charge has the spin that a search for lower electronic states found in our DFT code, and keeps it with the hole. Of the charges that stayed at the defect, those given are up to three that HSE06 has lowest as the Fermi level crosses the upper half of the gap of amorphous In₃GaZn₂O₈, with the one at its top, and the neutral one of a bare O vacancy. None under −4 was tried, and those over +4 only for some impurities and added protons. The defect's own images are removed by that model too, with static permittivities, and its cell is lined up with the clean stack at the far atoms. The PAW files are Al_GW, Ga_d, H, In_d, O and Zn. VASP's warning from BRMIX comes once, as a charged cell's run starts from neutral atoms' densities, and is harmless there. Where mixing didn't settle, a run went on by direct minimisation, and any error from FEXCP is that first try's.", "known_errors": "Against measurements, this study's HSE06 values (r²SCAN's at metals) were off on average by 0.32 eV (28.4%) in 55 shifts of atoms at interfaces or defects (with the right sign in 50 of the 51 of 0.3 eV or more), 0.33 eV (12.1%) in 16 shifts between layers (with the right sign in 16 of the 16 of 0.3 eV or more) and 0.42 eV (42% of a typical shift of 1 eV) in 38 lines counted from another element's or from a metal's Fermi level. Our marks are 25% with nine right signs in ten for each of the first two groups, and 0.5 eV for the third. By those, the first misses. Without GeO₂'s values, whose miss led us to change Ge's PAW file, the first group was 0.29 eV (26.6%) off, and the first misses. 49 more measured values have no calculated one. A measured peak's assignment to a bonding is itself often inferred, and some were measured on another shell, as Ga's and Ge's 3d. Of the shifts in the first two groups, O's 12 were 0.50 eV (32.1%) off; In's 2 were 0.20 eV (41%) off, too small. As a test of the frozen core, HSE06's shifts between gas molecules were set against all-electron ΔSCF in PySCF: O 1s was, on average over 15 shifts, 0.02 eV (1%) off; In 3d was, in one shift, within 0.01 eV (1%). In r²SCAN, a cell of twice the area moved six shifts in three clean stacks by up to 0.04 eV (4% of a shift of 1 eV), and a 4 × 4 mesh of k-points by up to 0.01. A shift between two layers includes this model's interface dipole. Its error can only be judged from the band offsets, which have the functional's own error too. Over this study's defects the size checks average 0.02, 0.03 and 0.07 eV at charges 0, ±1 and ±2 (about 9, 3 and 6% of the initial-state changes), though far-reaching forms have none. At ±3 and ±4, where few have one, the correction for the defect's images averages 0.4 eV (25%). No higher charge has one, so those are the least sure. ", "notes": ["With the defect in charge +1, 5 bonds beyond the defect's own atoms have formed or broken, so the changes include a rearrangement of the stack."], "conventions": "A shift is positive where the binding energy is higher, and counts from a layer's mean line in the clean stack: O 1s and In 3d from that of the amorphous In₃GaZn₂O₈ and O 1s from that of the amorphous Al₂O₃. A mean line is that of the layer's regular inner atoms, with their mean initial state and the mean screening of up to three of them. A shift's initial-state part is that of the core's Kohn–Sham level in the ground state, and its final-state part is the rest, which comes from how the hole is screened. Where both layers have an element, each atom's shift counts from the layer in which it lies. No shift between the two layers is given, since this model's interface dipole is probably far from a real stack's. Each binding energy is calculated as a difference from the same line in a gas, and put on an absolute scale by the measured O 1s at 539.9 eV in H₂O (as given in Huang, J. Chem. Theory Comput., 20, 7990, 2024). A shift uses no measured value. The valence edge of amorphous In₃GaZn₂O₈ is its bulk's, at the layer's middle in the clean stack, in each functional's own bands, and a crystal's includes spin–orbit coupling. Its distance from this cell's last filled level is our DFT code's, with r²SCAN's for PBEsol. A measurement from the Fermi level is higher by that level's height over the edge. An IAO charge is an atom's charge in our DFT code's intrinsic atomic orbitals, in HSE06, without the hole. Atoms keep their numbers in the clean stack. A depth counts from the plane that divides two layers, which an interface's own atoms can lie on either side of. Interface 1 is amorphous In₃GaZn₂O₈ under amorphous Al₂O₃. Interface 2 is amorphous In₃GaZn₂O₈ over amorphous Al₂O₃. Added atoms follow the last. A change is an atom's binding energy with the defect, less its own in the clean stack. Places in Å count from the defect's centre, with z across the layers.", "mean_lines_of_the_clean_stack": [{"line": "In 3d", "layer": "amorphous In₃GaZn₂O₈", "inner_atoms": 18, "of_which_a_hole_counts_in_the_mean": 3, "shift_eV": "the zero", "In 3d binding energy from the valence edge of amorphous In₃GaZn₂O₈, less that of gaseous InCl₃ from the vacuum, eV": {"HSE06": -11.09, "r²SCAN": -10.31, "PBEsol": -10.1}, "standard_deviation_of_their_initial_state_shifts_in_PBEsol_eV": 0.25, "slope_of_the_layer's_initial_state_shifts_along_z_in_PBEsol_eV_per_nm": 0.07, "part of the line that is screening by the other layers, in the continuum model, eV": 0.03}, {"line": "O 1s", "layer": "amorphous In₃GaZn₂O₈", "inner_atoms": 47, "of_which_a_hole_counts_in_the_mean": 3, "shift_eV": "the zero", "O 1s binding energy from the valence edge of amorphous In₃GaZn₂O₈, eV": {"HSE06": 527.79, "r²SCAN": 528.61, "PBEsol": 528.94}, "standard_deviation_of_their_initial_state_shifts_in_PBEsol_eV": 0.36, "slope_of_the_layer's_initial_state_shifts_along_z_in_PBEsol_eV_per_nm": 0.07, "part of the line that is screening by the other layers, in the continuum model, eV": 0.03}, {"line": "O 1s", "layer": "amorphous Al₂O₃", "inner_atoms": 37, "of_which_a_hole_counts_in_the_mean": 3, "shift_eV": "the zero", "standard_deviation_of_their_initial_state_shifts_in_PBEsol_eV": 0.4, "slope_of_the_layer's_initial_state_shifts_along_z_in_PBEsol_eV_per_nm": 0.36, "part of the line that is screening by the other layers, in the continuum model, eV": -0.06}], "the_same_atoms_in_the_clean_stack": [{"atom": "O69", "place": "0.2 Å into the amorphous Al₂O₃ from interface 2", "bonds_angstrom": {"Al170": 1.764, "In27": 2.149, "In26": 2.163}, "bond_angles_degrees": [106, 107, 121], "iao_charge": -0.86, "O 1s shift, eV": {"HSE06": -0.9, "r²SCAN": -0.96, "PBEsol": -0.94}, "parts_of_PBEsol's_shift_eV": {"initial_state": 0.09, "final_state": -1.03}}, {"atom": "In26", "place": "1.4 Å into the amorphous In₃GaZn₂O₈ from interface 2", "bonds_angstrom": {"O93": 2.077, "O80": 2.107, "O69": 2.163, "O87": 2.292, "O198": 2.405, "O76": 2.416}, "iao_charge": 1.22, "In 3d shift, eV": {"HSE06": 0.24, "r²SCAN": 0.25, "PBEsol": 0.21}, "parts_of_PBEsol's_shift_eV": {"initial_state": 0.13, "final_state": 0.08}}], "with_the_defect": [{"charge": "+1", "net_spin_moment_mu_B": 0, "Fermi levels at which our DFT code's HSE06 has it lowest of the charges that stayed at the defect, in eV over the valence edge of amorphous In₃GaZn₂O₈ where that layer comes nearest, in a gap of 2.26 eV": [0.0, 2.26], "place": "1.2 Å into the amorphous Al₂O₃ from interface 2", "new_bonds_angstrom": {"Zn48–O67": 2.17, "O69–H271": 0.97, "O93–Al170": 1.87, "Al170–O222": 2.23}, "broken_bonds_angstrom": {"Zn48–O93": 3.26, "Al165–O222": 2.71}, "atoms_with_a_hole": [{"atom": "O69", "which": "bonded to the added H", "place": "0.5 Å into the amorphous Al₂O₃ from interface 2", "bonds_angstrom": {"H271": 0.972, "Al170": 1.959, "In27": 2.192, "In26": 2.459}, "iao_charge": -0.75, "O 1s shift, eV": {"HSE06": 1.19, "r²SCAN": 1.14, "PBEsol": 0.97}, "parts_of_PBEsol's_shift_eV": {"initial_state": 1.35, "final_state": -0.38}, "change_eV": {"HSE06": 2.09, "r²SCAN": 2.1, "PBEsol": 1.92}, "parts_of_PBEsol's_change_eV": {"initial_state": 1.26, "final_state": 0.66}}, {"atom": "In26", "which": "3.1 Å from the defect's centre", "place": "1.4 Å into the amorphous In₃GaZn₂O₈ from interface 2", "bonds_angstrom": {"O93": 2.073, "O80": 2.082, "O76": 2.242, "O87": 2.279, "O198": 2.301, "O69": 2.459}, "iao_charge": 1.22, "In 3d shift, eV": {"HSE06": 0.66, "r²SCAN": 0.64, "PBEsol": 0.55}, "parts_of_PBEsol's_shift_eV": {"initial_state": 0.49, "final_state": 0.06}, "change_eV": {"HSE06": 0.42, "r²SCAN": 0.39, "PBEsol": 0.34}, "parts_of_PBEsol's_change_eV": {"initial_state": 0.35, "final_state": -0.01}}], "near_atoms_angstrom": {"H271": [0.0, 0.0, 0.0], "O69": [-0.43, -0.47, 0.73], "O123": [0.1, 0.75, -2.08], "Al170": [-2.01, -1.4, 0.03], "O269": [-1.24, -1.49, -1.6], "O209": [1.0, 2.47, 0.35], "In27": [0.84, -1.89, 1.8], "Al162": [-1.69, 0.17, -2.44], "O222": [-2.77, 0.4, -1.05], "Al148": [-0.79, 2.93, 0.63], "O118": [2.26, -2.17, 0.27], "In26": [-1.66, 0.52, 2.62], "O80": [-0.46, 2.2, 2.34], "O257": [2.09, -0.35, 2.59], "O93": [-2.9, -0.73, 1.53], "Al166": [2.32, 2.31, -0.79], "O73": [3.21, 0.85, -0.88]}, "PBEsol's initial-state changes of the near atoms' lines, with no hole, eV": {"O69 1s": 1.26, "O123 1s": 0.26, "Al170 2p": 0.16, "O269 1s": -0.28, "O209 1s": 0.22, "In27 3d": 0.23, "Al162 2p": -0.06, "O222 1s": -0.11, "Al148 2p": 0.13, "O118 1s": 0.16, "In26 3d": 0.35, "O80 1s": 0.22, "O257 1s": 0.12, "O93 1s": 0.07, "Al166 2p": 0.15, "O73 1s": 0.21}}], "agreement_of_the_functionals_on_the_changes": {"margin": 0.1, "all methods": {"on_each_atom's_sign": {"agree": 2, "disagree": 0}, "on_each_pair's_order": {"agree": 1, "disagree": 0}}, "r²SCAN against HSE06": {"on_each_atom's_sign": {"agree": 2, "disagree": 0}, "on_each_pair's_order": {"agree": 1, "disagree": 0}, "mean_difference": -0.01, "mean_absolute_difference_as_percent_of_the_mean_size": 1.6, "mean_absolute_difference_in_changes_between_atoms_as_percent_of_their_mean_size": 2.4}, "PBEsol against HSE06": {"on_each_atom's_sign": {"agree": 2, "disagree": 0}, "on_each_pair's_order": {"agree": 1, "disagree": 0}, "mean_difference": -0.125, "mean_absolute_difference_as_percent_of_the_mean_size": 10.0, "mean_absolute_difference_in_changes_between_atoms_as_percent_of_their_mean_size": 5.4}}, "median minutes for one hole on 32 CPUs, with each functional starting from the last one's orbitals": {"PBEsol": 6.6, "r²SCAN": 6.0, "HSE06": 57.1}, "run_times": ["single points of the ground state in VASP, in PBEsol, then r²SCAN, then HSE06, 2 runs (270 to 271 atoms): 4,921 to 5,388 s each on 32 vCPUs (AMD EPYC).", "single points with a core hole in VASP, in PBEsol, then r²SCAN, then HSE06, 13 runs (270 to 271 atoms): 2,311 to 6,252 s each on 32 vCPUs (AMD EPYC, Intel Xeon)."]}